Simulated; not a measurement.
{"formula": "K2InTiCl6", "space_group": "P-1", "property": "band gap", "method": {"name": "HSE06, without phonons or spin–orbit coupling", "program": "dft", "known_error": "In our tests on 44 magnetic insulators of 3d metals, HSE06 missed the measured gap, mostly an edge of absorption, by 0.7 eV on average, and was usually too wide."}, "notes": ["The least direct gap is taken within one spin.", "HSE06's band edges were sought on its k-mesh, at points where the ground state's bands lie at or near their edges, and where its own levels pointed to a narrower gap. So a place that symmetry doesn't fix is usually taken from those bands, and is only rough.", "Excitations within a partly filled d shell can absorb light far below this gap.", "HSE06 with spin–orbit coupling isn't set up here for magnets.", "Spin–orbit coupling, which is left out, may change this gap.", "Coordinates of k are in the reciprocal axes of the conventional cell.", "The remaining notes are on the crystal's structure and ground state.", "r²SCAN+U+rVV10 can choose the wrong magnetic order, or give one to a crystal that really has none.", "A U can give moments to a compound with one d electron that really has none, as it does the metal SrVO₃, and VO₂, whose ions really pair.", "With a U, an order of the d orbitals can distort a crystal far more than it really does."], "caution": "The crystal's structure or ground state is in some doubt; see the notes after the results.", "values": {"band_gap_eV": 2.59, "gap_type": "indirect", "valence_top_at": "zone-boundary point k = (0, 0.5, 0.5)", "conduction_bottom_at": "zone-boundary point k = (0.5, 0, 0)", "least_direct_gap_eV": 2.7, "least_direct_gap_at": "near k = (−0.1, 0.33, 0.5)", "band_gap_with_spin_orbit_eV": null, "sizes_of_the_largest_moments_within_atomic_spheres_μB": {"Ti": 0.82}}, "structure": {"cell": {"a": 6.829, "b": 7.043, "c": 7.604, "alpha": 64.99, "beta": 63.79, "gamma": 65}, "sites": [["K", "2i", 0.269, 0.2312, 0.2689], ["In", "1a", 0, 0, 0], ["Ti", "1h", 0.5, 0.5, 0.5], ["Cl", "2i", 0.1707, 0.3722, 0.6582], ["Cl", "2i", 0.2748, 0.8123, 0.6424], ["Cl", "2i", 0.3933, 0.7218, 0.1848]], "relaxed_in": "r²SCAN+U+rVV10 (U = 1.4 eV on Ti)", "starting_structure": "a calculated one from the Alexandria database"}, "ground_state": {"method": "r²SCAN+U+rVV10", "program": "dft", "energy_above_hull_meV_per_atom": 39, "band_gap_eV": 1.67, "magnetic_order": "ferromagnetic", "kind_of_order_is_decided_in_this_method": false}, "notes_on_the_results": {"notes": ["Both edges belong to the majority spin.", "The remaining notes are on the crystal's structure and ground state.", "The crystal's relaxation moved far from the starting structure.", "The crystal's relaxation began in space group R3 with 10 atoms in the primitive cell, and didn't keep that symmetry.", "The magnetic order is undecided, since the lowest states are too close to rank with confidence.", "The gap depends on the order: in r²SCAN+U+rVV10 and on the same k-points, another state, with opposed spins and no net moment, has a gap that is 0.11 eV wider."]}, "run_times": {"this_property": ["HSE06 single point with band energies (10 atoms, 3×3×3 k-mesh, bands at 9 k-points, spin-polarised): 25 s on 16 vCPUs (AMD EPYC)."]}}